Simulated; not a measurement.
{"material": "amorphous Ge₄₇Ag₁₇Te₃₁Se₅", "nominal_atomic_percent": {"Ag": 17.0, "Ge": 47.0, "Se": 5.0, "Te": 31.0}, "how_its_cells_were_made": "The learned potential PET-MAD-S 1.6 cooled 6 melts of about 100 atoms (starting temperature 900 to 1200 K) at 7.3 to 9.2 K/ps, under 1 GPa and with its pressure corrected to DFT's, to 45% of their starting temperature, and then to 300 K in a few ps. VASP, in r²SCAN+rVV10 without spin, then relaxed each glass's atoms and volume at 0 K. The melts were cooled under a load, which was chosen to bring six trial glasses near their measured densities. So fast a quench leaves more disorder than a real glass has, and the composition may really crystallise or unmix.", "cell": "Number 4 of 6. One cell's values scatter about the glass's.", "atoms_in_the_cell": {"Ag": 18, "Ge": 49, "Se": 5, "Te": 32}, "structure": {"method": "A learned potential's quench, last relaxed in r²SCAN+rVV10 by our DFT code.", "cubic_cell_side_angstrom": 14.018, "positions_angstrom": {"Ag": [[10.39, 7.33, 7.29], [9.56, 12.06, 5.36], [11.14, 9.42, 5.38], [0.22, 5.3, 13.1], [3.23, 6.96, 1.11], [11.16, 4.69, 8.43], [1.37, 3.54, 0.97], [7.43, 12.75, 0.36], [14.01, 2.95, 3.45], [10.5, 7.86, 10.07], [10.01, 3.25, 10.69], [3.98, 7.72, 12.5], [4.95, 0.09, 13.36], [3.26, 12.76, 11.29], [1.76, 11.8, 1.97], [3.74, 4.36, 2.1], [6.18, 1.02, 5.65], [13.31, 5.57, 10.46]], "Ge": [[13.54, 8.69, 4.25], [12.72, 6.47, 5.8], [12.56, 7.01, 8.45], [1.92, 7.14, 6.97], [5.4, 3.38, 10.88], [1.68, 8.76, 13.83], [0.18, 8.67, 7.82], [7.42, 3.85, 0.27], [10.12, 1.18, 7.28], [1.45, 7.21, 4.55], [8.72, 6.2, 2.58], [6.81, 8.09, 9.62], [4.19, 10.34, 12.41], [8.68, 11.9, 2.81], [0.63, 3.8, 9.19], [11.43, 12.26, 13.75], [13.1, 0.89, 2.12], [10.33, 9.92, 2.97], [8.14, 9.16, 14.01], [7.69, 3.17, 11.88], [6.87, 10.49, 5.74], [4.85, 4.51, 4.44], [13.88, 8.92, 1.66], [12.16, 10.76, 1.57], [1.7, 1.85, 10.31], [6.56, 7.48, 12.95], [6.87, 12.68, 4.54], [5.31, 6.89, 5.09], [3.99, 0.55, 4.34], [0.02, 4.32, 5.64], [4.24, 7.71, 7.18], [11.27, 11.53, 8.95], [7.38, 13.45, 10.56], [1.16, 5.23, 3.01], [2.63, 11.65, 6.33], [3.12, 14.01, 7.17], [6.99, 2.23, 2.12], [0.32, 7.69, 11.88], [8.88, 9.45, 6.75], [3.86, 1.52, 11.51], [11.42, 3.59, 3.24], [12.79, 13.09, 11.79], [5.9, 4.77, 8.78], [8.86, 0.42, 2.29], [7.0, 10.39, 1.78], [0.32, 10.41, 5.97], [12.98, 10.87, 10.64], [13.96, 1.32, 11.98], [1.84, 4.71, 7.26]], "Se": [[6.45, 5.98, 0.98], [5.62, 11.57, 10.86], [7.53, 0.76, 12.72], [9.92, 8.09, 1.24], [4.52, 6.87, 9.5]], "Te": [[3.73, 11.91, 3.92], [1.08, 0.94, 0.29], [1.54, 11.42, 13.26], [13.37, 12.45, 3.16], [1.43, 13.48, 9.2], [8.99, 10.27, 9.26], [7.26, 3.38, 4.51], [10.35, 1.29, 4.37], [8.21, 6.34, 11.2], [10.87, 0.78, 0.47], [9.19, 11.3, 12.67], [9.96, 4.34, 0.95], [4.43, 1.54, 1.81], [10.82, 13.86, 10.13], [4.14, 3.51, 6.89], [1.25, 9.62, 10.05], [12.3, 3.42, 12.22], [5.51, 1.11, 9.39], [10.44, 5.45, 4.9], [4.78, 10.27, 7.41], [12.12, 12.04, 6.51], [7.65, 6.98, 7.27], [12.0, 8.99, 12.19], [8.78, 3.26, 8.2], [13.15, 6.28, 1.53], [1.47, 0.9, 5.12], [12.97, 2.64, 7.46], [4.86, 11.52, 0.72], [3.02, 5.01, 13.16], [7.02, 8.56, 3.86], [3.58, 8.27, 3.48], [7.96, 13.47, 7.18]]}}, "density": {"method": "The volume that VASP's r²SCAN+rVV10 gave after the learned potential's quench.", "known_error": "It was about 4% under the measured density in 32 chalcogenide glasses and films.", "g_per_cm3": 6.02}, "thermal_conductivity": {"method": "Calculated by the harmonic theory of Allen and Feldman, in r²SCAN+rVV10 without spin, by our plane-wave PAW DFT code. That relaxed the cell's atoms again at its volume, to 0.003 eV/Å, and found its force constants by perturbation theory, at 420 eV and Γ. They were interpolated to 4×4×4 wavevectors. The long-ranged forces of the Born charges are left out in this cell, where the filled and empty levels at that k-point, which may be a defect's, lie within 0.5 eV, and the levels there are smeared by 0.05 eV. A mode's diffusivity sums its couplings to the others by the heat flux, and we gave that sum's delta function a Gaussian's standard deviation of 0.34 meV, which is four spacings of the lower half of the modes. The modes have Bose–Einstein statistics, and the structure is frozen at every temperature. Anharmonicity, the long free paths of sound waves, any electrons' heat and a film's interfaces are left out.", "known_error": "It usually reads low, and it failed its check on changes. For about 35 chalcogenide glasses and films at room temperature, it gave a median of about 0.75 of the measured value, and 0.6 to 1.15 for eight in ten. Most bulk selenides read about 0.7, as did Ge₂Sb₂Te₅, the best-measured film, while one laboratory's films and two Te-rich glasses mostly read high. It followed the changes among bulk Ge–Ga–Se glasses, but among like tellurides it did worse than assuming none. Other temperatures are unchecked, and many such glasses soften or crystallise below 600 K.", "at_300_k_w_per_m_k": 0.194, "along_x_y_and_z_at_300_k_w_per_m_k": [0.18, 0.2, 0.202], "by_temperature_w_per_m_k": {"100 K": 0.177, "150 K": 0.187, "200 K": 0.191, "250 K": 0.193, "300 K": 0.194, "400 K": 0.195, "500 K": 0.196, "600 K": 0.196}}, "run_times": ["r²SCAN+rVV10 relaxation, perturbation theory and Allen–Feldman sums in our DFT code (104 atoms): 4,056 s on 16 vCPUs (AMD EPYC)."]}